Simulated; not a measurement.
{"series": "Metals through monolayer h-BN with a single B vacancy, at 6% biaxial tension", "what_changes": "the metal", "about": "These values are gathered from the members' own records, and the series may have further members that aren't given here. A pair of members is compared in the methods that have both. The methods disagree on it if two put it in opposite orders, each by more than any stated margin, and it's otherwise too close to tell if one is within that margin. Signs are counted likewise. A percentage is null where the mean size is within the margin. Agreement between methods doesn't show that they're right.", "quantities": [{"quantity": "the barrier for one neutral atom to pass through, from where it lands on the upper face (0 where it falls into the opening; a low one can hide a deep trap, as it leaves out the energy to get away), in eV", "methods_and_checks": ["Plane-wave PAW DFT in our DFT code, on a neutral, free-standing sheet. r²SCAN+rVV10 (in TaS₂ and NbS₂, rev-vdW-DF2) relaxed the minima and paths, which the learned potential PET-MAD-S 1.6 proposed, and the other functionals are single points at its structures. The barriers are unchecked, as we found no measured one for a metal's passage through a known opening. Against related measurements, mostly on supported sheets or bulk crystals, r²SCAN+rVV10 missed two of our marks. Taking a top under the free atom's energy plus 0.3 eV as passable, it gave 4 of 5 reported outcomes (3 of them inferred with DFT's help), but not the only one that was blocked, Au at bilayer silica. For K on graphene it gave a binding 46% (0.46 eV) stronger, and a height just over 7% lower, than those on graphite, against marks of 25% and 7%. It met our marks on 6 bond lengths in graphene's holes (1.2% off on average; 4 are EXAFS fits of N-doped carbon powders) and on adatoms' sites and magnetism (5 of 6 right, but not Co's site). The search can miss a lower path or minimum. A second one, with other random starts and twice the effort, moved 5 of 58 random cases' barriers by over 0.1 eV: one down by 0.4 eV (53%), and four up by 8 to 14%. Another learned potential led DFT to a barrier over 0.1 eV lower in 2 of 27 (by 4 to 5%), and to such a deeper minimum in 1 of 28 (by 7% of its binding). Cells about twice as large moved 10 barriers by 0.05 eV on average (1.5% of their mean, but 45% of the smallest), and their binding energies by up to 7%, though the cases that depend most on the k-mesh weren't among them. In 4 cases VASP, on the same structures, differed by up to 0.02 eV in the barrier (at most 8%) and up to 0.13 eV in the binding energy (29% of that one)."], "members": [{"member": "Li", "note": "In r²SCAN+rVV10 the opening holds the atom 4.7 eV more tightly than the perfect sheet does, so getting away costs more than passing.", "r²SCAN+rVV10": 0.58, "HSE06+rVV10": 0.56, "rev-vdW-DF2": 0.61, "RPBE": 0.66}, {"member": "Na", "note": "In r²SCAN+rVV10 the opening holds the atom 3.8 eV more tightly than the perfect sheet does, so getting away costs more than passing.", "r²SCAN+rVV10": 1.53, "HSE06+rVV10": 1.51, "rev-vdW-DF2": 1.57, "RPBE": 1.78}, {"member": "Al", "note": "From above the atom relaxes as far as it does from below, so no barrier was found on the way in. What holds it back is the depth of its minimum. In r²SCAN+rVV10 the opening holds the atom 11.6 eV more tightly than the perfect sheet does, so getting away costs more than passing.", "r²SCAN+rVV10": 0.0}, {"member": "Ti", "note": "In r²SCAN+rVV10 the opening holds the atom 10.8 eV more tightly than the perfect sheet does, so getting away costs more than passing.", "r²SCAN+rVV10": 0.22, "HSE06+rVV10": 0.16, "rev-vdW-DF2": 0.26, "RPBE": 0.32}, {"member": "Cr", "note": "In r²SCAN+rVV10 the opening holds the atom 9.0 eV more tightly than the perfect sheet does, so getting away costs more than passing.", "r²SCAN+rVV10": 0.47, "HSE06+rVV10": 0.34, "rev-vdW-DF2": 0.3, "RPBE": 0.39}, {"member": "Mn", "note": "A negative barrier means that those single points put the top's structure under the landing's, so that they show no barrier at that structure. In r²SCAN+rVV10 the opening holds the atom 8.4 eV more tightly than the perfect sheet does, so getting away costs more than passing.", "r²SCAN+rVV10": 0.01, "HSE06+rVV10": -0.01, "rev-vdW-DF2": 0.02, "RPBE": 0.03}, {"member": "Co", "note": "From above the atom relaxes as far as it does from below, so no barrier was found on the way in. What holds it back is the depth of its minimum. In r²SCAN+rVV10 the opening holds the atom 8.0 eV more tightly than the perfect sheet does, so getting away costs more than passing.", "r²SCAN+rVV10": 0.0}, {"member": "Ni", "note": "A negative barrier means that those single points put the top's structure under the landing's, so that they show no barrier at that structure. In r²SCAN+rVV10 the opening holds the atom 7.0 eV more tightly than the perfect sheet does, so getting away costs more than passing. The top is a crossing of two electronic states, and not a smooth saddle. Other functionals would put that crossing elsewhere, so their single points there are probably too low.", "r²SCAN+rVV10": 0.05, "HSE06+rVV10": -0.04, "rev-vdW-DF2": 0.09, "RPBE": 0.09}, {"member": "Cu", "note": "In r²SCAN+rVV10 the opening holds the atom 6.2 eV more tightly than the perfect sheet does, so getting away costs more than passing.", "r²SCAN+rVV10": 0.22, "HSE06+rVV10": 0.19, "rev-vdW-DF2": 0.17, "RPBE": 0.21}, {"member": "Mo", "note": "In r²SCAN+rVV10 the opening holds the atom 9.3 eV more tightly than the perfect sheet does, so getting away costs more than passing.", "r²SCAN+rVV10": 0.54, "HSE06+rVV10": 0.43, "rev-vdW-DF2": 0.45, "RPBE": 0.6}, {"member": "Ru", "note": "In r²SCAN+rVV10 the opening holds the atom 7.4 eV more tightly than the perfect sheet does, so getting away costs more than passing.", "r²SCAN+rVV10": 0.63, "HSE06+rVV10": 0.7, "rev-vdW-DF2": 0.59, "RPBE": 0.79}, {"member": "Rh", "note": "In r²SCAN+rVV10 the opening holds the atom 7.0 eV more tightly than the perfect sheet does, so getting away costs more than passing.", "r²SCAN+rVV10": 1.11, "HSE06+rVV10": 1.17, "rev-vdW-DF2": 1.05, "RPBE": 1.21}, {"member": "Pd", "note": "In r²SCAN+rVV10 the opening holds the atom 4.5 eV more tightly than the perfect sheet does, so getting away costs more than passing.", "r²SCAN+rVV10": 0.57, "HSE06+rVV10": 0.56, "rev-vdW-DF2": 0.6, "RPBE": 0.73}, {"member": "Ag", "note": "In r²SCAN+rVV10 the opening holds the atom 3.9 eV more tightly than the perfect sheet does, so getting away costs more than passing.", "r²SCAN+rVV10": 0.64, "HSE06+rVV10": 0.62, "rev-vdW-DF2": 0.68, "RPBE": 0.85}, {"member": "In", "note": "A negative barrier means that those single points put the top's structure under the landing's, so that they show no barrier at that structure. In r²SCAN+rVV10 the opening holds the atom 6.7 eV more tightly than the perfect sheet does, so getting away costs more than passing.", "r²SCAN+rVV10": 0.0, "HSE06+rVV10": -0.01, "rev-vdW-DF2": 0.01, "RPBE": 0.03}, {"member": "Ta", "note": "In r²SCAN+rVV10 the opening holds the atom 11.3 eV more tightly than the perfect sheet does, so getting away costs more than passing.", "r²SCAN+rVV10": 0.03, "HSE06+rVV10": 0.01, "rev-vdW-DF2": 0.05, "RPBE": 0.08}, {"member": "W", "note": "In r²SCAN+rVV10 the cell's moment is 3 μB at the upper landing and 1 at the top, so the barrier assumes that the spin changes freely on the way. In r²SCAN+rVV10 the opening holds the atom 10.4 eV more tightly than the perfect sheet does, so getting away costs more than passing.", "r²SCAN+rVV10": 0.34, "HSE06+rVV10": 0.27, "rev-vdW-DF2": 0.15, "RPBE": 0.43}, {"member": "Ir", "note": "In r²SCAN+rVV10 the opening holds the atom 8.0 eV more tightly than the perfect sheet does, so getting away costs more than passing.", "r²SCAN+rVV10": 0.77, "HSE06+rVV10": 0.82, "rev-vdW-DF2": 0.73, "RPBE": 0.87}, {"member": "Pt", "note": "In r²SCAN+rVV10 the opening holds the atom 5.4 eV more tightly than the perfect sheet does, so getting away costs more than passing.", "r²SCAN+rVV10": 0.38, "HSE06+rVV10": 0.38, "rev-vdW-DF2": 0.42, "RPBE": 0.51}, {"member": "Au", "note": "In r²SCAN+rVV10 the cell's moment is 2 μB at the upper landing and 0 at the top, so the barrier assumes that the spin changes freely on the way. In r²SCAN+rVV10 the opening holds the atom 3.9 eV more tightly than the perfect sheet does, so getting away costs more than passing.", "r²SCAN+rVV10": 0.43, "HSE06+rVV10": 0.41, "rev-vdW-DF2": 0.35, "RPBE": 0.44}], "agreement": {"margin": 0.1, "all methods": {"on_each_member's_sign": {"agree": 14, "disagree": 0, "too_close_to_tell": 4}, "on_each_pair's_order": {"agree": 117, "disagree": 1, "too_close_to_tell": 35}}, "HSE06+rVV10 against r²SCAN+rVV10": {"on_each_member's_sign": {"agree": 14, "disagree": 0, "too_close_to_tell": 4}, "on_each_pair's_order": {"agree": 125, "disagree": 0, "too_close_to_tell": 28}, "mean_difference": -0.025, "mean_absolute_difference_as_percent_of_the_mean_size": 9.5, "mean_absolute_difference_in_changes_between_members_as_percent_of_their_mean_size": 13.7}, "rev-vdW-DF2 against r²SCAN+rVV10": {"on_each_member's_sign": {"agree": 14, "disagree": 0, "too_close_to_tell": 4}, "on_each_pair's_order": {"agree": 119, "disagree": 1, "too_close_to_tell": 33}, "mean_difference": -0.0233, "mean_absolute_difference_as_percent_of_the_mean_size": 12.0, "mean_absolute_difference_in_changes_between_members_as_percent_of_their_mean_size": 18.1}, "RPBE against r²SCAN+rVV10": {"on_each_member's_sign": {"agree": 14, "disagree": 0, "too_close_to_tell": 4}, "on_each_pair's_order": {"agree": 124, "disagree": 0, "too_close_to_tell": 29}, "mean_difference": 0.0833, "mean_absolute_difference_as_percent_of_the_mean_size": 19.7, "mean_absolute_difference_in_changes_between_members_as_percent_of_their_mean_size": 21.2}}}, {"quantity": "the atom's binding energy in the deepest minimum that was found at the opening with the sheet's atoms in their places, from the free atom (positive where it binds), in eV", "methods_and_checks": ["Plane-wave PAW DFT in our DFT code, on a neutral, free-standing sheet. r²SCAN+rVV10 (in TaS₂ and NbS₂, rev-vdW-DF2) relaxed the minima and paths, which the learned potential PET-MAD-S 1.6 proposed, and the other functionals are single points at its structures. The barriers are unchecked, as we found no measured one for a metal's passage through a known opening. Against related measurements, mostly on supported sheets or bulk crystals, r²SCAN+rVV10 missed two of our marks. Taking a top under the free atom's energy plus 0.3 eV as passable, it gave 4 of 5 reported outcomes (3 of them inferred with DFT's help), but not the only one that was blocked, Au at bilayer silica. For K on graphene it gave a binding 46% (0.46 eV) stronger, and a height just over 7% lower, than those on graphite, against marks of 25% and 7%. It met our marks on 6 bond lengths in graphene's holes (1.2% off on average; 4 are EXAFS fits of N-doped carbon powders) and on adatoms' sites and magnetism (5 of 6 right, but not Co's site). The search can miss a lower path or minimum. A second one, with other random starts and twice the effort, moved 5 of 58 random cases' barriers by over 0.1 eV: one down by 0.4 eV (53%), and four up by 8 to 14%. Another learned potential led DFT to a barrier over 0.1 eV lower in 2 of 27 (by 4 to 5%), and to such a deeper minimum in 1 of 28 (by 7% of its binding). Cells about twice as large moved 10 barriers by 0.05 eV on average (1.5% of their mean, but 45% of the smallest), and their binding energies by up to 7%, though the cases that depend most on the k-mesh weren't among them. In 4 cases VASP, on the same structures, differed by up to 0.02 eV in the barrier (at most 8%) and up to 0.13 eV in the binding energy (29% of that one)."], "members": [{"member": "Li", "r²SCAN+rVV10": 4.83, "HSE06+rVV10": 4.68, "rev-vdW-DF2": 5.13, "RPBE": 4.75}, {"member": "Na", "r²SCAN+rVV10": 3.96, "HSE06+rVV10": 3.77, "rev-vdW-DF2": 4.11, "RPBE": 3.71}, {"member": "Al", "r²SCAN+rVV10": 12.11, "HSE06+rVV10": 12.32, "rev-vdW-DF2": 11.87, "RPBE": 11.07}, {"member": "Ti", "r²SCAN+rVV10": 12.01, "HSE06+rVV10": 12.1, "rev-vdW-DF2": 12.44, "RPBE": 11.49}, {"member": "Cr", "r²SCAN+rVV10": 9.34, "HSE06+rVV10": 9.18, "rev-vdW-DF2": 9.68, "RPBE": 8.83}, {"member": "Mn", "r²SCAN+rVV10": 8.59, "HSE06+rVV10": 8.21, "rev-vdW-DF2": 8.81, "RPBE": 7.97}, {"member": "Co", "r²SCAN+rVV10": 8.97, "HSE06+rVV10": 8.54, "rev-vdW-DF2": 8.99, "RPBE": 8.02}, {"member": "Ni", "note": "The top is a crossing of two electronic states, and not a smooth saddle. Other functionals would put that crossing elsewhere, so their single points there are probably too low.", "r²SCAN+rVV10": 8.1, "HSE06+rVV10": 7.52, "rev-vdW-DF2": 8.24, "RPBE": 7.33}, {"member": "Cu", "r²SCAN+rVV10": 6.9, "HSE06+rVV10": 6.31, "rev-vdW-DF2": 6.58, "RPBE": 5.79}, {"member": "Mo", "r²SCAN+rVV10": 9.63, "HSE06+rVV10": 9.87, "rev-vdW-DF2": 10.19, "RPBE": 9.05}, {"member": "Ru", "r²SCAN+rVV10": 8.87, "HSE06+rVV10": 8.83, "rev-vdW-DF2": 9.51, "RPBE": 8.33}, {"member": "Rh", "r²SCAN+rVV10": 8.49, "HSE06+rVV10": 8.36, "rev-vdW-DF2": 9.12, "RPBE": 7.94}, {"member": "Pd", "r²SCAN+rVV10": 6.16, "HSE06+rVV10": 5.67, "rev-vdW-DF2": 6.17, "RPBE": 5.09}, {"member": "Ag", "r²SCAN+rVV10": 4.19, "HSE06+rVV10": 3.94, "rev-vdW-DF2": 4.18, "RPBE": 3.21}, {"member": "In", "r²SCAN+rVV10": 7.13, "HSE06+rVV10": 7.56, "rev-vdW-DF2": 6.91, "RPBE": 5.84}, {"member": "Ta", "r²SCAN+rVV10": 12.65, "HSE06+rVV10": 12.87, "rev-vdW-DF2": 12.73, "RPBE": 11.45}, {"member": "W", "r²SCAN+rVV10": 10.92, "HSE06+rVV10": 11.15, "rev-vdW-DF2": 11.28, "RPBE": 10.08}, {"member": "Ir", "r²SCAN+rVV10": 9.49, "HSE06+rVV10": 9.6, "rev-vdW-DF2": 9.97, "RPBE": 8.72}, {"member": "Pt", "r²SCAN+rVV10": 7.58, "HSE06+rVV10": 7.46, "rev-vdW-DF2": 7.76, "RPBE": 6.56}, {"member": "Au", "r²SCAN+rVV10": 4.55, "HSE06+rVV10": 4.42, "rev-vdW-DF2": 4.52, "RPBE": 3.42}], "agreement": {"margin": 0.1, "all methods": {"on_each_member's_sign": {"agree": 20, "disagree": 0}, "on_each_pair's_order": {"agree": 177, "disagree": 5, "too_close_to_tell": 8}}, "HSE06+rVV10 against r²SCAN+rVV10": {"on_each_member's_sign": {"agree": 20, "disagree": 0}, "on_each_pair's_order": {"agree": 184, "disagree": 0, "too_close_to_tell": 6}, "mean_difference": -0.106, "mean_absolute_difference_as_percent_of_the_mean_size": 3.1, "mean_absolute_difference_in_changes_between_members_as_percent_of_their_mean_size": 11.3}, "rev-vdW-DF2 against r²SCAN+rVV10": {"on_each_member's_sign": {"agree": 20, "disagree": 0}, "on_each_pair's_order": {"agree": 185, "disagree": 1, "too_close_to_tell": 4}, "mean_difference": 0.186, "mean_absolute_difference_as_percent_of_the_mean_size": 3.3, "mean_absolute_difference_in_changes_between_members_as_percent_of_their_mean_size": 10.9}, "RPBE against r²SCAN+rVV10": {"on_each_member's_sign": {"agree": 20, "disagree": 0}, "on_each_pair's_order": {"agree": 180, "disagree": 3, "too_close_to_tell": 7}, "mean_difference": -0.791, "mean_absolute_difference_as_percent_of_the_mean_size": 9.6, "mean_absolute_difference_in_changes_between_members_as_percent_of_their_mean_size": 12.4}}}]}